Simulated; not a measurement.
{"formula": "SrBi2Ta2O9", "space_group": "Aea2", "property": "spontaneous polarisation and its reversal", "method": {"name": "r²SCAN, by the Berry phase along a path from a relaxed non-polar structure, at 0 K", "program": "The DFT code, with our own scripts for that structure, the path, the branch and the barrier", "known_error": "In our tests on 22 ferroelectric phases, the polarisation at 0 K was typically 28% from the one measured at finite temperature and usually too high, by half or more in all five with barriers under 5 meV per atom. At worst it was 6.6 times the measured one in SrBi₂Ta₂O₉ and 3.5 times in Sn₂P₂S₆, or 1.9 and 2.3 times other published values, which we took up only after seeing those misses. No measurement tests the barrier or the field."}, "notes": ["The polarisation is the change from the reference, a non-polar structure halfway to the reversed crystal, on the one branch that the Berry phase follows over 7 points of a path from there to the crystal, which are interpolated and not relaxed. It is the charge that this route carries, and one that moves other atoms, or turns whole molecules, can give another size or the opposite sign.", "The reference was relaxed with its symmetry held, and is given with its own axes, origin and order of sites.", "The shifts of the crystal's sites run from the reference to the crystal, and are measured from the mean of the O atoms.", "The reference is the top of the path. Another route could be easier.", "The ideal field comes from the path's steepest slope of the energy against the polarisation, with the whole crystal turning over at once. Real crystals switch at far lower fields, by moving the walls between domains, if they don't break down first.", "Where a cation has a lone pair, as Pb, Bi and Sn can, r²SCAN can greatly overstate the polar distortion, as it did in PbTiO₃ and Sn₂P₂S₆.", "The values leave out spin–orbit coupling."], "structure": {"cell": {"a": 5.554, "b": 25.159, "c": 5.585}, "sites": [["Sr", "4a", 0, 0, 0], ["Bi", "8b", -0.0065, 0.2003, 0.1081], ["Ta", "8b", -0.0004, 0.0833, 0.5016], ["O", "4a", 0, 0, 0.4866], ["O", "8b", -0.0113, 0.158, 0.477], ["O", "8b", 0.2384, 0.076, 0.2304], ["O", "8b", 0.2405, 0.4256, 0.2508], ["O", "8b", 0.2545, 0.2499, 0.8035]], "relaxed_in": "r²SCAN", "starting_structure": "a calculated one from the Open Quantum Materials Database"}, "values": {"spontaneous_polarisation_μC_per_cm2": 48.0, "switching_barrier_upper_bound_meV_per_atom": 7.6, "polar_well_depth_upper_bound_meV_per_atom": 7.6, "ideal_switching_field_upper_bound_MV_per_cm": 4.2, "its_components_along_the_axes_μC_per_cm2": {"c": 48.0}, "quanta_between_branches_μC_per_cm2": {"c": 22.9}, "shifts_along_the_polarisation_Å": {"Sr": -0.01, "Bi": 0.6, "Ta": 0.0, "O1": -0.08, "O2": -0.13, "O3": -0.12, "O4": 0.0, "O5": 0.29}, "reference_band_gap_eV": 2.69, "reference_energy_above_the_crystal_meV_per_atom": 7.6, "reference_structure": {"space_group": "Cmce", "cell": {"a": 5.551, "b": 24.862, "c": 5.54}, "sites": [["Sr", "4a", 0, 0, 0], ["Bi", "8f", 0, 0.2002, 0.041], ["Ta", "8f", 0, 0.0848, 0.4958], ["O", "4b", 0.5, 0, 0], ["O", "8e", 0.25, 0.0724, 0.25], ["O", "8e", 0.25, 0.2511, 0.25], ["O", "8e", 0.25, 0.4196, 0.25], ["O", "8f", 0, 0.1595, 0.4388]]}}, "measured": ["Measured on SrBi2Ta2O9 (Cmc21): spontaneous polarisation 5.8 μC/cm² (ceramic, 298 K).", "Measured on SrBi2Ta2O9 (Cmc21): spontaneous polarisation 19 μC/cm²."], "ground_state": {"method": "r²SCAN", "program": "dft", "energy_above_hull_meV_per_atom": 5, "magnetic_order": "none"}, "notes_on_the_results": {"notes": ["The path has a gap at every point that was calculated.", "Another reference, in space group Ccce, lies 12.4 meV per atom above the crystal. Its unrelaxed path's barrier is 12.4 meV per atom. It gives the same polarisation.", "The remaining notes are on the crystal's structure and ground state.", "The crystal lies 5 meV per atom above another structure of this formula, a measured one (COD 1525918) in space group Cmc2_1.", "Without spin–orbit coupling, a wide gap in r²SCAN of an oxide of Bi is typically within about 10% of the measured edge of absorption."]}, "run_times": {"this_property": ["r²SCAN relaxation, 3 runs (28 atoms): from 12 s (100 k-points, 2 steps) to 24 s (32 k-points, 11 steps) on 16 vCPUs (AMD EPYC), summing to 51 s.", "r²SCAN single point (28 atoms, 100 k-points): 13 s on 16 vCPUs (AMD EPYC).", "r²SCAN single point with band energies, 3 runs (28 atoms): from 9 s (36 k-points, bands at 15 k-points) to 15 s (36 k-points, bands at 47 k-points) on 16 vCPUs (AMD EPYC), summing to 38 s.", "r²SCAN single point with band energies (28 atoms, 32 k-points, bands at 4 k-points): 17 s on 4 vCPUs (AMD EPYC).", "r²SCAN single point with Berry-phase polarisation, 13 runs (28 atoms, 5×5×5 k-mesh): 53 to 82 s each on 16 vCPUs (AMD EPYC), summing to 15 min.", "Together these used 4.5 vCPU-hours."]}}